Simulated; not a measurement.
{"formula": "CdO", "space_group": "F-43m", "property": "surface energy and work function", "of": {"face": "(1 1 1)", "terminations": ["O, with Cd at 0.73 Å beneath it as cut", "Cd, with O at 0.73 Å beneath it as cut"]}, "method": {"name": "r²SCAN on a slab", "program": "dft", "known_error": "In our r²SCAN tests, work functions were 0.2 eV too low on average and up to 0.7 (37 faces of 16 crystals), and five elements' mean surface energies within 21% of measurement; compounds' are untested."}, "notes": ["The surface stress is rough: in our test on one face of a metal, it went from 0.8 to 1.9 N/m with the mesh and the thickness.", "The cut breaks 9.0 Cd–O (2.20 Å) bonds per nm², for the two new faces together.", "The slab's two sides differ, so its energy and stress are their means, and any pair of numbers is in the order of the terminations.", "The slab is bare and stoichiometric. A learned potential (PET-OMat) chose its cut and starting positions, from which r²SCAN relaxed it, with its middle held. A reconstruction may have been missed, and no other thickness was tried.", "The remaining notes are on the crystal's structure and ground state.", "The gap of an oxide of Zn, Cd, In or tetravalent Sn in r²SCAN is often half the real one."], "values": {"mean_surface_energy_J_per_m2": 1.35, "work_function_eV": [6.71, 2.95], "mean_tensile_surface_stress_averaged_over_directions_N_per_m": -1.9, "outer_atoms_move_out_from_slab_middle_A": [{"O": -0.34}, {"Cd": -0.19}]}, "measured": ["Measured on CdO (Fm-3m): mean surface energy 0.5 J/m² (rough surface enthalpy from heat of dissolution of powder, heat of solution calorimetry)."], "structure": {"cell": {"a": 5.072}, "sites": [["Cd", "4a", 0, 0, 0], ["O", "4c", 0.25, 0.25, 0.25]], "relaxed_in": "r²SCAN", "starting_structure": "a calculated one from the Open Quantum Materials Database", "slab": {"atoms": 10, "thickness_A": 14.6, "surface_cell": {"a": 3.59, "b": 3.59, "gamma": 120.0}}}, "ground_state": {"method": "r²SCAN", "program": "dft", "energy_above_hull_meV_per_atom": 93, "magnetic_order": "none"}, "notes_on_the_results": {"notes": ["The remaining notes are on the crystal's structure and ground state.", "The crystal lies 93 meV per atom above another structure of this formula, a measured one (COD 9006671) in space group Fm-3m."]}, "run_times": {"this_property": ["The learned potential PET-OMat, first guess at the structure, which DFT may not use (2 atoms): 6 s on 4 vCPUs (AMD EPYC).", "The learned potential PET-OMat, screening and relaxations of candidate slabs, 3 runs (at most 112 atoms): from 30 s (1 face) to 2.4 min (7 faces) on 16 vCPUs (AMD EPYC), summing to 3.7 min.", "r²SCAN relaxation in a fixed cell, 3 runs (cell with vacuum): from 10 s (10 atoms, 121 k-points, 5 steps) to 31 s (18 atoms, 88 k-points, 3 steps) on 16 vCPUs (Intel Xeon), summing to 64 s.", "r²SCAN single point, 2 runs (cell with vacuum): 28 s (24 atoms, 121 k-points) and 50 s (18 atoms, 176 k-points) on 16 vCPUs (Intel Xeon).", "r²SCAN single point, 4 runs: from 21 s (10 atoms, 256 k-points, cell with vacuum) to 97 s (2 atoms, 6,512 k-points) on 4 vCPUs (Intel Xeon), summing to 3.6 min.", "r²SCAN single point with band energies, 2 runs (cell with vacuum): 32 s (24 atoms, 121 k-points, bands at 17 k-points) and 75 s (18 atoms, 176 k-points, bands at 37 k-points) on 16 vCPUs (Intel Xeon).", "Together these used 2.3 vCPU-hours.", "These runs were for 3 cuts of its faces together."]}}